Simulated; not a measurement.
{"formula": "Na2Li2B2O5", "space_group": "Cmcm", "property": "lattice thermal conductivity", "of": {"temperature_K": 300}, "method": {"name": "the phonons' Boltzmann equation with three-phonon, four-phonon and isotope scattering, and wave-like tunnelling between branches, on forces from r²SCAN", "program": "The DFT code, and phono3py 4.13, with our own scripts for the force constants, the four-phonon rates and the isotopes' scattering", "known_error": "In our test of r²SCAN near 300 K on 7 crystals with such strongly damped phonons, it was typically a factor of 1.4 from the measured value, and mostly too low. Our first tests had four-phonon rates from the quartic constants alone. With this record's method, on r²SCAN's or r²SCAN+rVV10's forces from the DFT code, 68 crystals' conductivities near 300 K lay a median of 12% above their measured values, and missed them by a factor of 1.3 on average. Most of those have no molecular ion."}, "notes": ["The conductivity is a mean over directions, for the perfect lattice as it is at 0 K, whether or not that survives to this temperature.", "The force constants were fitted to the forces in 64 randomly displaced supercells, with Born charges found by perturbation theory with r²SCAN.", "The strongest bonds set the cubic forces' share, which says little of a loosely held atom.", "The carriers' medians are weighted by the heat that each mode carries, and that of the free path needn't be the product of the other two. These medians follow whichever modes still carry the heat, so more scattering can raise them.", "The carriers' speed along a direction is only its part that way, and the figures that name no direction are of the mean.", "Branches are counted from the lowest at each wavevector.", "The phonons' mesh has 390 wavevectors, and a listed mode's share of the heat is that of all its equivalent wavevectors together. The modes nearest Γ also stand for the longer waves that the mesh misses, so their shares, and those of the lowest frequencies, depend on the mesh. The four-phonon rates are sampled at random, so the lifetime and share of a mode that is scattered mostly that way can be far off.", "Tunnelling between branches is in the conductivity, and is left out of the shares of the heat and of the medians.", "An element's sites are numbered in the order in which the structure lists them.", "Wavevectors q are in the reciprocal axes of the conventional cell. After ≡ comes the shortest equivalent one.", "The remaining notes are on the crystal's structure and ground state.", "The gap in r²SCAN is typically 20 to 30% too narrow, by our tests."], "caution": "Some of these results are doubtful; see the notes after them.", "values": {"conductivity_W_per_m_K": 3.0, "conductivity_by_axis_W_per_m_K": {"a": 4.9, "b": 2.1, "c": 2.1}, "isotopically_pure_conductivity_W_per_m_K": 3.1, "conductivity_in_100_nm_grains_W_per_m_K": 2.9, "conductivity_by_axis_within_one_100_nm_grain_W_per_m_K": {"a": 4.7, "b": 2.0, "c": 2.0}, "frequency_below_which_heat_is_carried_in_100_nm_grains_cm-1": {"50%": 133, "90%": 291}, "percent_of_heat_by_the_lowest_three_branches_in_100_nm_grains": 26, "lattice_thermal_diffusivity_mm2_per_s": 1.1, "isochoric_heat_capacity_MJ_per_m3_K": 2.74, "heat_carriers": {"median_free_path_nm": 3.1, "median_speed_km_per_s": 2.8, "median_lifetime_ps": 0.92, "percent_of_heat_capacity_that_carries_half_the_heat": 7.1}, "heat_carriers_along_the_best_direction": {"median_speed_km_per_s": 2.5, "median_lifetime_ps": 0.83, "percent_of_heat_capacity_that_carries_half_the_heat": 5.3}, "heat_carriers_along_the_worst_direction": {"median_speed_km_per_s": 2.0, "median_lifetime_ps": 0.89, "percent_of_heat_capacity_that_carries_half_the_heat": 2.0}, "frequency_below_which_heat_is_carried_cm-1": {"50%": 129, "90%": 288}, "percent_of_heat_by_frequency_cm-1": {"0 to 50": 8, "50 to 100": 22, "100 to 150": 29, "150 to 200": 17, "200 to 250": 8, "250 to 300": 7, "300 to 350": 1, "350 to 400": 1, "400 to 450": 1, "450 to 500": 1, "over 500": 4}, "percent_of_heat_by_branch": {"1": 12, "2": 9, "3": 7, "4": 6, "5": 8, "6": 4, "7 to 66": 53}, "modes_that_carry_the_most_heat": [{"branch": 1, "at": "q = (1/13, 0, 1/3)", "equivalent_wavevectors": 4, "frequency_cm-1": 37, "speed_km_per_s": 4.1, "lifetime_ps": 4.8, "percent_of_heat": 1.3}, {"branch": 2, "at": "q = (1/13, 1/5, 0)", "equivalent_wavevectors": 4, "frequency_cm-1": 42, "speed_km_per_s": 4.1, "lifetime_ps": 4.8, "percent_of_heat": 1.2}, {"branch": 1, "at": "q = (1/13, 1/5, 1/3)", "equivalent_wavevectors": 8, "frequency_cm-1": 50, "speed_km_per_s": 4.1, "lifetime_ps": 2.2, "percent_of_heat": 1.0}, {"branch": 5, "at": "q = (0, 1/5, 1/3)", "equivalent_wavevectors": 4, "frequency_cm-1": 59, "speed_km_per_s": 5.6, "lifetime_ps": 1.9, "percent_of_heat": 0.9}, {"branch": 1, "at": "q = (1/13, 1/5, 0)", "equivalent_wavevectors": 4, "frequency_cm-1": 37, "speed_km_per_s": 3.4, "lifetime_ps": 5.2, "percent_of_heat": 0.9}, {"branch": 5, "at": "q = (0, 1/5, 0)", "equivalent_wavevectors": 2, "frequency_cm-1": 57, "speed_km_per_s": 8.3, "lifetime_ps": 1.6, "percent_of_heat": 0.8}, {"branch": 2, "at": "q = (2/13, 1/5, 0)", "equivalent_wavevectors": 4, "frequency_cm-1": 58, "speed_km_per_s": 5.3, "lifetime_ps": 2.4, "percent_of_heat": 0.8}, {"branch": 2, "at": "q = (1/13, 0, 1/3)", "equivalent_wavevectors": 4, "frequency_cm-1": 49, "speed_km_per_s": 4.2, "lifetime_ps": 2.4, "percent_of_heat": 0.7}], "heat_capacity_weighted_anharmonic_linewidth_percent_of_frequency": 4.2, "cubic_forces_at_classical_thermal_displacements_percent_of_harmonic": 15, "four_phonon_percent_of_heat_carrying_phonons_scattering": 22, "tunnelling_percent_of_conductivity": 20}, "structure": {"cell": {"a": 3.275, "b": 9.978, "c": 13.365}, "sites": [["Na", "4a", 0, 0, 0], ["Na", "4c", 0, 0.1235, 0.25], ["Li", "8f", 0, 0.2899, 0.5688], ["B", "8f", 0, 0.4105, 0.1523], ["O", "4c", 0, 0.3552, 0.25], ["O", "8f", 0, 0.3179, 0.0764], ["O", "8f", 0, 0.4561, 0.6355]], "relaxed_in": "r²SCAN", "starting_structure": "a measured one from the Crystallography Open Database"}, "ground_state": {"method": "r²SCAN", "program": "dft", "energy_above_hull_meV_per_atom": 0, "magnetic_order": "none"}, "notes_on_the_results": {"notes": ["The isotopes' scattering is by Tamura's formula, with each atom's density of modes from our own sum over 15,151 wavevectors, in place of phono3py's widths.", "The four-phonon rates are our own sum of the golden rule. Beside the quartic constants, their amplitude has the cubic ones in second order, which cancel much of the quartic term where stiff bonds swing.", "Resonances, which the three-phonon rates already count, are subtracted from the four-phonon ones, and a rate that then falls below zero is set to zero.", "The conductivity along c may not be converged, since the mesh of phonons has no more wavevectors along c than the coarser one that checks it.", "The conductivity would be 52% higher without four-phonon scattering, and 13% lower in the relaxation-time approximation. The rise without four-phonon scattering is more than those collisions' share suggests, partly since it rests on modes with little other scattering, which are sampled coarsely.", "Our own correction for the longest sound waves, which phono3py's mesh samples poorly, gives 4% of the conductivity.", "The grains' walls are taken to scatter every phonon. The conductivity in grains includes 0.61 W/(m K) of tunnelling, which was calculated again with the walls' scattering added to the modes' widths. The values by axis within one grain include tunnelling.", "Tunnelling isn't calculated again for the mean values without four-phonon scattering and with one isotope of each element, but is held at 0.61 W/(m K).", "By the fitted force constants, the lowest optical mode at Γ is 42 cm⁻¹, moving the atoms mostly along a, with 93% of its kinetic energy on O (89% on O1); and the lowest mode of the waves that double the cell, at the zone-boundary point q = (1, 0, 0) ≡ (0, 1, 0), is 22 cm⁻¹, moving the atoms mostly along a, with 85% of its kinetic energy on O (62% on O1 and 16% on O3). Under 40 cm⁻¹ the fit can be off by tens of cm⁻¹, and can hide a weak instability. A mode can be low because its atoms are heavy, so these shares needn't show which atom is held most loosely.", "At 300 K its phonons are strongly damped. Heat then also shifts their frequencies, which is left out, and can change the value by a third or more.", "In its harmonic spectrum, by frozen waves, a mode at Γ or on the zone's boundary is too soft, beside the calculation's noise, to be sure of its frequency or that it's real."]}, "run_times": {"this_property": ["Drawing of randomly displaced supercells: 2 s on 4 vCPUs (Intel Xeon).", "r²SCAN single point, 50 runs: from 5 s (110 atoms, 2 k-points) to 21 s (110 atoms, 12 k-points) on 16 vCPUs (AMD EPYC), summing to 8.0 min.", "r²SCAN single point, 18 runs: from 13 s to 21 s (both of those: 66 atoms, 6 k-points) on 4 vCPUs (AMD EPYC), summing to 4.9 min.", "r²SCAN DFPT permittivity and Born charges with their ground state (22 atoms, 48 k-points, further k-points of its own for the field's response): 13 s on 16 vCPUs (AMD EPYC).", "phono3py and our own script, phonon Boltzmann transport with three-phonon scattering and randomly sampled four-phonon processes, after a fit of force constants to given forces (22 atoms, 390 three-phonon q-points): 24 min on 16 vCPUs (AMD EPYC).", "Together these used 9.0 vCPU-hours."]}}